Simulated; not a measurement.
{"formula": "MgTi4", "space_group": "Immm", "property": "magnetocrystalline anisotropy and orbital moments", "method": {"name": "r²SCAN with spin–orbit coupling, in the projected form, by second variation, summed by tetrahedra", "program": "dft", "known_error": "On 20 ferromagnetic metals in our tests, given their measured structures and orders, it had the measured easy direction for 16 and the anisotropy constant within a factor of two for 10, but another order can reverse its sign. r²SCAN has no unique form for spins that can tilt. On 60 random magnets with small cells, in the DFT code but with smearing, older PAW data and coarser k-meshes, the spin–orbit part in its multicollinear form, which we trust less, differed from the projected form's by a median of 21%, and had the other sign for 6. In the projected form, second variation came within 10% of self-consistent runs for 56 of the 58 of those that had both."}, "notes": ["The anisotropy is for 0 K, and includes the dipolar energy. We haven't tested the orbital moments against measurements.", "The remaining notes are on the crystal's structure and ground state.", "r²SCAN can give a metal moments that are too large, or that the real one lacks, and can choose the wrong order."], "values": {"anisotropy_constant_MJ_per_m3": 0.014, "anisotropy_energy_meV_per_magnetic_atom": 0.0039, "easy_axis": "c", "hard_axis": "[1 −0.02 0]", "direction_is_clear_of_the_k_point_error": true, "orbital_moments_μB": {"spins along c": {"Ti1": 0.0, "Ti2": -0.015}, "spins along [0.04 1 0]": {"Ti1": -0.002, "Ti2": -0.017}}}, "structure": {"cell": {"a": 2.966, "b": 4.196, "c": 14.813}, "sites": [["Mg", "2a", 0, 0, 0], ["Ti", "4i", 0, 0, 0.2039], ["Ti", "4i", 0, 0, 0.3911]], "relaxed_in": "r²SCAN", "starting_structure": "a calculated one from the Alexandria database"}, "ground_state": {"method": "r²SCAN", "program": "dft", "energy_above_hull_meV_per_atom": 95, "magnetic_order": "antiferromagnetic"}, "notes_on_the_results": {"notes": ["In the calculated order, spins are opposed in all of the Ti2–Ti2 pairs at 2.97 Å and in none at 3.22 Å. An element's sites are numbered as they come in the structure. The real crystal's pattern can be another.", "Spin–orbit coupling is added to the collinear state by second variation. In r²SCAN the spin moments within atomic spheres are Ti1 ±0.07, Ti2 ±1.08 μB.", "The easiest direction is c. Spins along [0.04 1 0] cost 0.0039 meV per magnetic atom more, and along [1 −0.02 0], the hardest, 0.0134. The barrier between the first two is K = 0.0137 MJ/m³, to within about 0.0003 from the k-points and how they are summed. The order has less symmetry than the crystal, and this is for the domain whose spins are reversed by the shortest step along [1 −1 1] and kept by that along [111].", "In meV per magnetic atom, the energy along [0.04 1 0] less that along c is made of −0.0038 from spin–orbit coupling in second variation with smearing, −0.0001 from removing the smearing and +0.0078 from the dipolar fields between the atoms (without a sample's shape). Half the change in each element's spin–orbit energy is Mg +0.0001, Ti −0.0040. That splits what two elements cause together equally between them, and would add up to the first part if second order were exact.", "Orbital moments are means over a site's atoms, projected on orthogonalised (Löwdin) atomic orbitals, in second variation, and positive where parallel to the atom's spin.", "The dipolar part is summed over the spin density of the run without spin–orbit coupling. It leaves out each atom's field on itself, taking an atom to be all the points that lie nearest to it. With touching spheres as the atoms, it would be +0.0083 meV per magnetic atom, in place of +0.0078.", "In its projected form, r²SCAN sees the spin density only along the direction that is being tested, so a tilt of the spins away from that direction has no exchange field.", "The finest k-mesh has 1,920 points. The directions' energies are summed on it by tetrahedra, which have no smearing but converge more slowly with the k-mesh. The density, the spin and orbital moments and the elements' shares have a Gaussian smearing of 0.1 eV. The PAW data and the cutoff, of 396 eV, are the defaults of the DFT code."]}, "run_times": {"this_property": ["r²SCAN single point (10 atoms, 240 k-points, spin-polarised): 13 s on 8 vCPUs (Intel Xeon).", "NumPy and SciPy, dipolar sum over the spin density: 3 s on 8 vCPUs (Intel Xeon).", "r²SCAN single point with force-theorem magnetic anisotropy, continued from the converged state (10 atoms, 240 k-points, 1,920-point k-mesh for the non-self-consistent bands, spin-polarised): 3.2 min on 8 vCPUs (Intel Xeon).", "Together these used 27 vCPU-minutes."]}}